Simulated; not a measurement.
{"formula": "BaCa2Zn", "space_group": "P4mm", "property": "optical response and colour of a metal", "method": {"name": "r²SCAN", "program": "dft", "known_error": "In our tests on 21 metals, its reflectance near 633 nm missed the measured one by 4 percentage points in the median, but by 19 to 28 in copper, TiN and AuAl₂, and in an earlier test by 38 in VN."}, "notes": ["The spectrum is that of independent particles, without local fields or spin–orbit coupling. The free electrons' damping isn't calculated, but taken as 0.1 eV. The transitions between bands are smeared by 0.1 eV, and their lifetimes, which would smooth peaks and dips, are left out.", "A reflectance is a flat surface's at normal incidence, and the colour is that of its mirror reflection in daylight. They and ε are means over polarisations. The film is free-standing and has that mean ε, and the sunlight is AM1.5G. The sphere is far smaller than the wavelength, and a value for a range is a mean over photon energy.", "These are the figures of the magnetic order that is given, and can change much with that order. The plasma energy and colour can be far off if the moments are false.", "The lowest plasmon is taken as the first energy at which ε₁ rises through zero with an ε₂ under 2, or under 5 if that zero is sharp. The strongest peak of energy loss can lie far higher. Over 8 eV ε₁ often grazes zero, so the plasmon can be many eV wide, and another zero could have counted. Its energy hasn't been tested against measurement.", "The remaining notes are on the crystal's structure and ground state.", "r²SCAN can give a metal moments that are too large, or that the real one lacks, and can choose the wrong order."], "structure": {"cell": {"a": 3.932, "c": 9.848}, "sites": [["Ba", "1a", 0, 0, 0], ["Ca", "1a", 0, 0, 0.3716], ["Ca", "1b", 0.5, 0.5, 0.6539], ["Zn", "1b", 0.5, 0.5, 0.2206]], "relaxed_in": "r²SCAN", "starting_structure": "a calculated one from the Alexandria database"}, "values": {"unscreened_plasma_energy_of_free_electrons_eV": 2.96, "least_unscreened_plasma_energy_over_polarisations_eV": 2.33, "polarisation_of_plasmon_and_onset": "across c", "lowest_plasmon_eV": 8.51, "interband_onset_eV": null, "reflectance_percent": {"450 nm": 46, "550 nm": 65, "633 nm": 68, "650 nm": 68}, "permittivity_at_633_nm": {"ε1": -8.6, "ε2": 8.0}, "interband_ε2": {"0.5 eV": 53, "0.75 eV": 46, "1 eV": 33, "1.25 eV": 26, "1.5 eV": 17, "2 eV": 7.6, "3 eV": 3.9, "5 eV": 3.3}, "plasmonic_quality_−ε1/ε2_at_633_nm": 1.1, "colour_CIELAB": {"L*": 84, "a*": -2, "b*": 14, "C*": 14}, "sunlight_absorbed_by_an_opaque_piece_percent": 36, "daylight_through_a_10_nm_film_percent": 51, "width_of_hyperbolic_range_eV": 0.0, "absorption_of_a_small_sphere_in_water_um2_per_um3": {"400 to 700 nm": 47, "700 to 1350 nm": 5.9}, "mean_interband_ε2_from_800_to_2500_nm": 34}, "ground_state": {"method": "r²SCAN", "program": "dft", "energy_above_hull_meV_per_atom": 27, "magnetic_order": "ferrimagnetic"}, "notes_on_the_results": {"notes": ["The free electrons' plasma energy is 2.96 eV (3.2 across c and 2.3 along c). The plasmon is given for light polarised across c, where the crystal conducts best. That polarisation's ε₁ first rises through zero at 4.01 eV, but with an ε₂ of 3.0 that is too damped to count as a plasmon. With such a loss a zero counts only if its width is under a fifth of its energy, and this one's width is 3.56 eV. The lowest zero that is sharp, or has little loss, is the plasmon at 8.51 eV.", "Up to 8 eV, the mean ε₂ of the transitions between bands has local peaks of 53 at 0.5 eV and 3.7 at 4.6 eV. For light polarised across c, the ε₂ of the transitions between bands is already over 1 at 0.3 eV, the lowest energy that is looked at, so no onset is given. A clear window, in which it stays under 1 just above the plasmon, is looked for only where the plasmon lies under 5 eV.", "At 633 nm, by axis, ε is −9.7 + 6.9i across c and −6.4 + 10i along c. Depending on the polarisation, it reflects 72% across c and 59% along c, a contrast of 13 points.", "Between 0.5 and 5 eV, a small sphere of it in water absorbs with its most prominent peak at 3.28 eV, where its cross-section for each volume is 91 μm² per μm³ and ε is −2.2 + 3.3i for the polarisation that absorbs most. The sphere's plasmon needs ε₁ near −3.5 and a small ε₂.", "From 0.32 eV to 0.98 eV, ε₁ is negative for one polarisation and positive for another, and that is the widest of several such stretches. But to count as hyperbolic it has to be larger in size than ε₂ in both, and no such range is 0.05 eV wide. Within that stretch it comes nearest at 0.73 eV, where ε is −18 + 53i across c and 15 + 44i along c."]}, "run_times": {"this_property": ["r²SCAN single point with independent-particle optics (4 atoms, 1,440 k-points, 720-point k-mesh for the optics, 78 bands, k·p interpolation between the k-points, spin-polarised): 3.1 min on 4 vCPUs (AMD EPYC)."]}}